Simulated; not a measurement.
{"formula": "Ga2AlSb3", "space_group": "I-4m2", "property": "point defect", "of": {"defect": "Sb on Al's site"}, "method": {"name": "HSE06 supercell at one k-point, with the atoms held where r²SCAN+rVV10 left them after a search in PBEsol, and corrected for its size", "program": "VASP 6.6.1, with our DFT code for the band gap and the permittivities, our DFT code for the step to the valence-band top, and pydefect 0.10.1 for the correction", "known_error": "This sort of defect wasn't checked systematically, but donors' levels deeper than 0.1 eV were 0.3 eV from measured ones on average, and anion vacancies' 0.5 eV. Any check of this hybrid's levels against measurement, here or in the notes, used r²SCAN's step from the supercell's highest filled level to the valence-band top. None was repeated with the hybrid's own step, which is used here. That step is calculated in our DFT code, and is taken to be the same in VASP."}, "notes": ["Charges from +2 to −4 were calculated, in a supercell of 54 atoms whose images lie 13.0 Å apart. There, at one mean-value k-point, away from Γ, VASP relaxed 26 defect structures with PBEsol, and then, with r²SCAN+rVV10, the best at each charge that the defect held. A relaxation stops, often at its first step in the second functional, once it is predicted to gain under 4 meV more in the first or 8 meV in the second, and that gain is counted. One that runs out of steps may have up to 50 meV left. The size correction (after Kumagai and Oba) uses a static permittivity of 14.3 to 14.4 by axis.", "Only the nearest neighbours are listed, so longer bonds may be left out.", "The remaining notes are on the crystal's structure and ground state.", "Without spin–orbit coupling, a narrow gap in r²SCAN+rVV10 of a compound of Sb, Te, Hg or Tl can be too wide as well as too narrow.", "With spin–orbit coupling a gap in r²SCAN+rVV10 is usually too narrow, so it needn't be nearer the real one than the gap without."], "values": {"host_band_gap_eV": 1.18, "stable_charges": [2, 1, 0], "transition_levels": [{"charges": "+2/+1", "above_valence_band_eV": 0.43, "below_conduction_band_eV": 0.75}, {"charges": "+1/0", "above_valence_band_eV": 0.87, "below_conduction_band_eV": 0.31}]}, "structure": {"cell": {"a": 4.329, "c": 18.37}, "sites": [["Ga", "4e", 0, 0, 0.3328], ["Al", "2a", 0, 0, 0], ["Sb", "2c", 0, 0.5, 0.25], ["Sb", "4f", 0, 0.5, 0.584]], "relaxed_in": "r²SCAN+rVV10", "starting_structure": "a guess, made by putting other elements into another crystal's structure, and relaxing or resizing it with learned potentials"}, "ground_state": {"method": "r²SCAN+rVV10", "program": "our DFT code", "energy_above_hull_meV_per_atom": 3, "magnetic_order": "none"}, "notes_on_the_results": {"notes": ["VASP then ran HSE06 on six of the defect's structures and on the perfect cell, with the atoms held. Those are the states that were stable in r²SCAN or might become so, and the hybrid hasn't tested any other charge. The valence-band top is the perfect cell's highest level, moved by HSE06's own step from its k-point to the true top, and the gap of 1.2 eV is HSE06's by our DFT code. These values leave out spin–orbit coupling, which narrows the ground state's gap by 0.21 eV. The step from the perfect cell's highest filled level to the valence-band top is 0.18 eV, by two HSE06 runs in our DFT code on r²SCAN+rVV10's structures: the perfect supercell at its one k-point, and the crystal's own cell on a k-mesh. Having only one k-point shifts that level, usually downwards through the exact exchange, and counting the step from it cancels that error.", "As the Fermi level rises through the gap, the defect's charge goes from +2 to +1, then 0. (+2/+1) lies 0.43 eV above the valence-band top and 0.75 eV below the conduction-band bottom. (+1/0) lies 0.87 eV above the valence-band top and 0.31 eV below the conduction-band bottom. No negative state was found to be stable in the gap (though the crossing (0/−1) lies only 0.17 eV inside the conduction band).", "Counting from the valence-band top, the study from r²SCAN+rVV10's energies, in the same gap, has (+2/+1) at 0.33 eV; (+1/0) at 0.75 eV.", "At a charge of +2, it has 4 Sb at 2.85 Å, where Al had 4 Sb at 2.66 Å. At a charge of +1, with one unpaired electron and 82% of the atoms' spin on five Sb, it has 4 Sb at 2.87 Å, where Al had 4 Sb at 2.66 Å. At a charge of 0, it has 3 Sb at 2.82 Å, 1 Al at 3.24 Å and 2 Ga at 3.35 to 3.42 Å, where Al had 4 Sb at 2.66 Å (of which 1 Sb is now 3.72 Å away), and lies 1.5 Å off the site."]}, "run_times": {"this_property": ["Our DFT code, r²SCAN single point, 2 runs (6 atoms): 6 s (64 k-points) and 9 s (243 k-points) on 4 vCPUs (AMD EPYC).", "Our DFT code, r²SCAN single point with band energies, 3 runs (6 atoms, 147 k-points): from 7 s (bands at 4 k-points) to 14 s (bands at 92 k-points) on 4 vCPUs (AMD EPYC), summing to 29 s.", "Our DFT code, HSE06 single point with band energies (6 atoms, 147 k-points, bands at 3 k-points): 72 s on 16 vCPUs (AMD EPYC).", "Our DFT code, r²SCAN DFPT Γ-point phonons, permittivity and Born charges with their ground state (6 atoms, 147 k-points, 1,176-point k-mesh for the density and further k-points of its own for the field's response): 53 s on 16 vCPUs (AMD EPYC).", "pydefect, finite-size charge corrections, 34 runs: 2 to 3 s each on 4 vCPUs, summing to 70 s.", "Our DFT code, HSE06 single point of the perfect supercell for the step to the valence-band top (54 atoms, 1 k-point): 27 s on 16 vCPUs (Intel Xeon).", "Our DFT code, HSE06 single point with band edges for the step to the valence-band top (6 atoms, 108 k-points): 19 s on 16 vCPUs (Intel Xeon).", "Its runs, timed or not, include those on the perfect crystal, and the semilocal search for the defect's structures."]}}